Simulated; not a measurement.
{"title": "A matched pair for the selective deposition of HfO₂: Hf(MeCp)₂Me(OMe), with no inhibitor, on Cu(111) and on InGaZnO₄", "precursor": "Hf(MeCp)₂Me(OMe) [methoxo(methyl)bis(methylcyclopentadienyl)hafnium]", "series": ["Selective deposition: each precursor, with no inhibitor, on two surfaces. The first is bare Cu(111), and the second is amorphous InGaZnO₄ with 6.9 OH per nm²", "Selective deposition: Hf(MeCp)₂Me(OMe) [methoxo(methyl)bis(methylcyclopentadienyl)hafnium], with no inhibitor, on two surfaces. The first is bare Cu(111), and the second is each member in turn"], "method": "Plane-wave PAW DFT, on periodic slabs. Learned potentials quenched any glass and proposed the poses and paths, and r²SCAN+rVV10 refined the lowest, so it gives the structures, bond lengths and charges. The other functionals' energies are single points on those structures, with hybrids only where the slab has a gap. A lower pose or path may exist, and only a few sorts of first reaction were searched.", "known_errors": "Such calculations failed our test of whether they predict a measured selectivity. A kinetic rule, which we fixed beforehand, turned their energies into a call of growth on one surface, on the other, or with no selectivity. It was right for 22 of 50 published cases (44%), where always saying “no selectivity” is right for 25. Of the 25 selective cases it got 6 and had 3 backwards, and it called 9 of the other 25 selective. Where all the functionals agreed it was right for 19 of 38. On 24 further cases it got 11, as does that same guess. This tests the slabs, the energies and that rule together, and says nothing of any one energy's accuracy. The simpler comparisons of rates that are given here weren't tested themselves, and neither they nor the methods' agreement should be read as a forecast of whether or where a film grows. Each surface is one small, ideal patch, which is taken to stay as it is. A rate is that of the most reactive site that was found, however scarce, so a face with few such sites can seem as reactive as one with many. Steps, grain boundaries, dirt, later reactions, the precursor's decomposition in the gas and the growth of nuclei are left out, so a ratio of first steps' rates isn't a film's selectivity. This method's transition states missed our check against measurements: r²SCAN+rVV10 put 18 of 19, mostly of small molecules on silicon and metals, lower against the gas than experiments do, and was off by 0.38 eV on average (76% of their mean size, or 3.7 decades in a rate at 250 °C), and rev-vdW-DF2 by 0.30 eV (59%). A second check judged r²SCAN+rVV10's mean errors by pass marks that we fixed beforehand. Its measurements are mostly of small molecules, and its desorptions mostly of weakly bound ones, near 200 K. The 55 free-energy barriers to desorption from metals were 22% off, mostly too high, which passes, but is no better than guessing one value for all (rev-vdW-DF2 was 30% off, mostly too low, and misses). Without Au and Ag r²SCAN+rVV10's error is 32%, which would miss. The 31 on bare oxides and graphite were 18% off, which passes (rev-vdW-DF2 was 29% off, and misses). The 20 prefactors of desorption were 1.5 decades off, mostly too high, which only just passes, but is no better than guessing one value for all. The 16 free-energy barriers to a first reaction on metals were 26% off, mostly too low, which misses (rev-vdW-DF2 was 26% off, mostly too low, and misses). The 14 free-energy barriers to a layer's decomposition on metals were 51% off, mostly too high, which misses, and is no better than guessing one value for all (rev-vdW-DF2 was 50% off, and misses). The worst was four times too high, in a perfect layer that left its fragments no free site, and 3 more layers gave no value. The 10 chances that a precursor reacts at a collision were 4.2 decades off, too high in 8, which misses, and is no better than guessing one value for all (rev-vdW-DF2 was 4.0 decades off, too high in 8, and misses). About half of those references are our estimates from the dose that saturates a face, whereas the calculation is for its best site. The 12 chances that H₂ or CH₄ reacts at a collision with a metal were 1.6 decades off, too high in 12, which passes (rev-vdW-DF2 was 1.0 decades off, too high in 10, and passes). The 43 full layers' densities were 27% off, which misses. On metals the outcome was right for 42 of 43 molecules that react on heating, and 18 of 27 that leave whole, which misses. Another 5 of its slowest cases hadn't ended. No rate was checked for a precursor of Mo, Ru or Hf, on a native oxide, or for any precursor on a layer. The InGaZnO₄ slab isn't in its lowest form. The values here count from the slab as it was prepared, unless they say otherwise.", "definitions": "Energies are electronic ones, in eV, with no zero-point term. A binding energy, a top and a reaction energy count from the surface and the molecule apart, and are negative where they lie lower. A reaction's top is its highest saddle, or what stands in for one, and its products may lie higher still. Its barrier is that top above the whole molecule's bound state, as it's given. No barrier was searched between that state and the gas or a path's start, so the desorption barrier is taken as the binding's size. A reaction's values are those of the site where its path was followed, and its product may lie lower at another. A table of the fastest reaction's rates takes each method's own fastest at each temperature. A star marks what is bound to the surface, and ·H a molecule or ligand that has taken up a hydrogen.", "rates": {"about": "Rates are by transition-state theory, from each named method's energies on r²SCAN+rVV10's structures, with a value for each temperature. The spread is the range of the methods' logarithms. rev-vdW-DF2 and optB88-vdW are close kin, so their agreement shows little. Gases are ideal, with their translation, rigid rotation, symmetry number and spin. Calculated vibrations are r²SCAN+rVV10's harmonic ones, of the whole molecule and of the surface's light atoms that it engages. A small imaginary one counts as real, and any under 50 cm⁻¹ is raised to that. Estimated vibrations come from a rule of ours, which turns a gas's rigid motions into soft vibrations and is fitted to calculated ones, so their prefactors are only typical ones. On 919 calculated states, most of them outside that fit, it misses the free energy's thermal part by 12% on average (about 13-fold in a rate at 280 °C), and by far more with bulky ligands, so it's shifted to match a like calculated state where there is one. Every site is taken to cover 0.2 nm², to match the calculated one, to ignore its neighbours and to trap each molecule that strikes it while it's empty. Desorption follows from that by detailed balance. “At once” marks a constant over kT/h, about 10¹³ s⁻¹, where this theory fails and no spread is given. A reaction's rate is how fast an unreacted site is converted for good, if that were its only reaction. A product can fall back until its by-product leaves, or until a further step uses it up, which is assumed to take a second. Only the time that a site spends unreacted is counted, so a rate can exceed that step's. An H atom that splits off an arriving molecule on a metal is assumed not to return. The rate includes the wait for a molecule, so it can't exceed the collisions, and methods that all reach that limit may still differ on the barrier. Tunnelling, other conformers and a weakly bound molecule's free gliding are left out, so the spread isn't the whole error. These are single steps on an ideal face, and not rates of growth.", "celsius": [150, 250, 350], "pressures_Pa": {"precursor": 10}}, "surfaces": {"Cu(111)": {"is": "bare Cu(111)", "work_function_eV": {"r²SCAN+rVV10": 4.94}}, "InGaZnO₄": {"is": "amorphous InGaZnO₄ with 6.9 OH per nm²", "note": "This is one patch of 1.2 nm² of one glass, whose sites differ from each other and from other patches'.", "slab's_band_edges_from_the_vacuum_eV": {"r²SCAN+rVV10": {"highest_filled": -5.87, "lowest_empty": -3.96}, "HSE06-D3(BJ)": {"highest_filled": -6.7, "lowest_empty": -3.64}}}}, "precursor_on_the_clean_surfaces": {"Cu(111)": {"cell": "1.48 nm², 108 atoms before the gas, 3×3 k-points and 540 eV", "whole_molecule": {"held_by": "no bond or hydrogen bond, going by distances", "shortest_distances_Å": {"its H to the face's Cu": 1.98}, "bader_charge_of_the_bound_molecule_e": 0.03, "binding_energy_eV": {"r²SCAN+rVV10": -1.19, "rev-vdW-DF2": -0.87, "optB88-vdW": -1.08, "spread": "0.32 eV (27%)"}, "vibrations": "calculated", "desorption": {"log10_prefactor_per_second_at_250_C": 18.1, "log10_rate_constant_per_second": {"r²SCAN+rVV10": [4.6, 7.2, 9.0], "rev-vdW-DF2": [8.3, 10.2, 11.5], "optB88-vdW": [5.9, 8.3, 9.8], "spread": [3.7, 3.0, 2.5]}}}, "fastest_reaction_by_r²SCAN+rVV10_at_250_C": {"equation": "Hf(MeCp)₂Me(OMe) → C₁₄H₁₉HfO* + H*, by C–H scission", "doubts": ["Some of these results are doubtful; see the notes after them."], "sort": "scission of one of its C–H bonds", "lengths_at_its_top_Å": {"C–H, parting": 1.7}, "bader_charge_of_the_gas's_atoms_at_its_end_e": -0.62, "barrier_eV": {"r²SCAN+rVV10": 1.13, "rev-vdW-DF2": 1.34, "optB88-vdW": 1.42, "spread": "0.29 eV (26%)"}, "reaction_energy_eV": {"r²SCAN+rVV10": -1.23, "rev-vdW-DF2": -0.53, "optB88-vdW": -0.6, "spread": "0.70 eV (57%)"}, "vibrations": "calculated", "log10_prefactor_per_second_at_250_C": 10.9, "notes_on_the_results": {"doubts": ["By r²SCAN+rVV10 at 250 °C its H could return within a second, so its rate holds only if that H is carried off.", "Its reaction energy is that of a lower form of the product, to which no way was calculated."]}}, "log10_rate_of_the_fastest_reaction_per_site_per_second": {"r²SCAN+rVV10": [-1.3, -1.9, -2.1], "rev-vdW-DF2": [-7.6, -6.8, -6.2], "optB88-vdW": [-6.1, -5.6, -5.2], "spread": [6.3, 4.9, 4.1]}, "other_reactions": [{"equation": "Hf(MeCp)₂Me(OMe) → Hf(MeCp)₂(OMe)* + Me*", "doubts": ["Some of these results are doubtful; see the notes after them."], "r²SCAN+rVV10": {"reaction_energy_eV": -1.2}, "notes_on_the_results": {"doubts": ["Its top is a constrained structure, and no saddle.", "At 250 °C its product mostly falls back."]}}]}, "InGaZnO₄": {"cell": "1.16 nm², 105 atoms before the gas, 1×1 k-points and 540 eV", "whole_molecule": {"held_by": "1 bond between its Hf and the face's O and 1 bond between its O and the face's Ga", "shortest_distances_Å": {"its Hf to the face's O": 2.2, "its O to the face's Ga": 1.95}, "its_most_stretched_bond": "Hf–O, by 13%", "bader_charge_of_the_bound_molecule_e": 0.07, "binding_energy_eV": {"r²SCAN+rVV10": -1.65, "rev-vdW-DF2": -1.36, "optB88-vdW": -1.74, "HSE06-D3(BJ)": -1.66, "ωB97M-V": -1.69, "spread": "0.38 eV (23%)"}, "vibrations": "calculated", "desorption": {"log10_prefactor_per_second_at_250_C": 22.2, "log10_rate_constant_per_second": {"r²SCAN+rVV10": [4.2, 7.7, 10.0], "rev-vdW-DF2": [7.7, 10.5, 12.3], "optB88-vdW": [3.1, 6.8, 9.2], "HSE06-D3(BJ)": [4.2, 7.6, 9.9], "ωB97M-V": [3.8, 7.3, 9.7], "spread": [4.6, 3.7, 3.1]}}}, "fastest_reaction_by_r²SCAN+rVV10_at_250_C": {"equation": "O–H* + Hf(MeCp)₂Me(OMe) → O–Hf(MeCp)₂Me* + MeOH", "sort": "exchange of its OMe with the face's O–H", "lengths_at_its_top_Å": {"O–H, parting": 1.16, "H–O, forming": 1.22, "Hf–O, forming": 2.16}, "barrier_eV": {"r²SCAN+rVV10": 0.62, "rev-vdW-DF2": 0.54, "optB88-vdW": 0.53, "HSE06-D3(BJ)": 0.56, "ωB97M-V": 0.66, "spread": "0.13 eV (21%)"}, "reaction_energy_with_the_by_product_in_the_gas_eV": {"r²SCAN+rVV10": -0.74, "rev-vdW-DF2": -0.64, "optB88-vdW": -0.92, "HSE06-D3(BJ)": -0.95, "ωB97M-V": -0.83, "spread": "0.31 eV (42%)"}, "desorption_barrier_of_the_by_product_eV": {"r²SCAN+rVV10": 1.17, "rev-vdW-DF2": 0.92, "optB88-vdW": 1.05, "HSE06-D3(BJ)": 0.99, "ωB97M-V": 1.14, "spread": "0.25 eV (21%)"}, "vibrations": "calculated and estimated", "log10_prefactor_per_second_at_250_C": 13.7}, "log10_rate_of_the_fastest_reaction_per_site_per_second": {"r²SCAN+rVV10": [4.1, 4.1, 3.6], "rev-vdW-DF2": [4.1, 3.4, 2.2], "optB88-vdW": [4.1, 4.1, 4.0], "HSE06-D3(BJ)": [4.1, 4.1, 3.9], "ωB97M-V": [4.1, 4.1, 3.6], "spread": [0.0, 0.7, 1.8]}, "other_reactions": [{"equation": "O–H* + Hf(MeCp)₂Me(OMe) → O–Hf(MeCp)₂(OMe)* + CH₄", "r²SCAN+rVV10": {"reaction_energy_with_the_by_product_in_the_gas_eV": -2.48}}, {"equation": "Hf(MeCp)₂Me(OMe) → Hf(MeCp)₂(OMe)* + Me*, with one of the face's OH pulled off it and onto the Hf in the product's settled form, so that the unit has no bond to the face", "doubts": ["Some of these results are doubtful; see the notes after them."], "r²SCAN+rVV10": {"reaction_energy_eV": -2.46}, "notes_on_the_results": {"doubts": ["Its product is a neutral HfC₁₃H₁₈O₂ with no bond to the face, which could desorb. That wasn't calculated, so its rate isn't that of anything's staying, and leaves out any escape before that product falls back.", "Its reaction energy is that of a lower form of the product, to which no way was calculated."]}}]}}, "comparison": {"about": "These are calculated steps on ideal slabs, and no forecast of whether or where a film grows, even where the methods agree. A rule that we built on such steps called 22 of 50 published cases of selective deposition rightly (44%), where always saying “no selectivity” gets 25. What follows comes from the same states as the rates above. The precursor's uptake is how often an empty site gains it for at least a second. Where the bound molecule stays that long, every collision is assumed to count, less any that a calculated saddle before that state turns back. Otherwise it's the collisions times the chance of its likeliest reaction that leaves its central atom there. It has a range where a product can fall back or carry that atom off, or where the whole molecule, if it ignored its neighbours, would fill most sites but leaves within a second, as the further step that uses that state up takes a second or no time. Where r²SCAN+rVV10 has a by-product leave within that second, its calculated exit is the further step, and gives no range.", "log10_of_the_precursor's_uptake_on_Cu(111)_over_that_on_InGaZnO₄": {"r²SCAN+rVV10": ["-5.3 to -0.1", "-5.9 to -0.9", "-5.7 to -1.4"], "rev-vdW-DF2": ["-11.7 to -3.4", "-10.2 to -3.5", "-8.4 to -2.8"], "optB88-vdW": ["-10.3 to -2.1", "-9.7 to -3.1", "-9.3 to -3.7"], "spread": [6.4, 4.3, 3.6]}, "at_250_C": "By r²SCAN+rVV10, on Cu(111) the precursor is taken up by reacting (Hf(MeCp)₂Me(OMe) → C₁₄H₁₉HfO* + H*, by C–H scission), at about 10^-2 s⁻¹, or at very roughly 10^3 s⁻¹ if the product of another path (Hf(MeCp)₂Me(OMe) → Hf(MeCp)₂(OMe)* + Me*), which can fall back, is used up at once. On Cu(111) that holds only if the H that it loses doesn't return. On InGaZnO₄ the precursor is taken up by reacting (O–H* + Hf(MeCp)₂Me(OMe) → O–Hf(MeCp)₂Me* + MeOH), at about 10^4 s⁻¹. On InGaZnO₄ the precursor also reacts to give a molecule that is taken to leave (Hf(MeCp)₂Me(OMe) → Hf(MeCp)₂(OMe)* + Me*, with one of the face's OH pulled off it and onto the Hf in the product's settled form, so that the unit has no bond to the face), at about 10^3 s⁻¹, which doesn't deposit its central atom but may change the surface. Its calculated uptake is left undecided between the two by r²SCAN+rVV10, but at least tenfold faster on InGaZnO₄ by rev-vdW-DF2 and optB88-vdW."}, "run_times": {"about": "Measured hours of all the calculations that this pair draws on, most of which other records share. A card is a GPU.", "programs": ["dft", "dft", "PET-MAD-S 1.6.0", "dft-python", "simple-dftd3 1.7"], "r²SCAN+rVV10": {"core_hours": 1876.3}, "rev-vdW-DF2": {"core_hours": 83.96}, "optB88-vdW": {"core_hours": 67.8}, "HSE06-D3(BJ)": {"core_hours": 42.32}, "ωB97M-V": {"core_hours": 109.34, "card_hours": 0.01}, "searches, and other runs": {"core_hours": 272.89, "card_hours": 0.13}}}